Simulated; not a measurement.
{"material": "amorphous Si₉₂Ca₈ oxynitride with 64% N", "family": "silicate glasses and oxynitrides", "design": {"base": "Si", "second": "Ca", "second_percent": 8, "third": null, "third_percent": 0, "fourth": null, "fourth_percent": 0, "nitrogen": 64}, "nominal_atomic_percent": {"Ca": 3.26, "N": 37.93, "O": 21.33, "Si": 37.48}, "method": "One cell of this glass, which learned potentials quenched from the melt and DFT then relaxed. One cell's values scatter about the glass's. Springs kept the hot anions from pairing. So fast a quench leaves more disorder than a real glass has, and the composition may really crystallise or unmix. VASP then calculated the cells in r²SCAN+rVV10 at one k-point, without spin. A cell counts as relaxed if no force is over 0.15 eV/Å. A learned potential proposes how the ions follow a strain or a field, and directions in which it slides are pinned. That can leave one cell's modulus a fifth too high. The moduli are Voigt's averages, an upper bound. Neighbours are counted within 1.32 times the cation's usual distance to its three nearest anions, and their means are over the cations. The mean bond length averages each kind of bond's median. The formation energy is from the elements' crystals and molecules, whose runs had their own cutoff and k-meshes, with no correction. The electrons' responses are plain r²SCAN's. The spectrum is of independent electrons on a finer mesh, with the empty bands raised by HSE06's shift. Tauc's line is fitted where α is 30,000 to 200,000 per cm, and no gap is given where it ends well below the cells' lowest transitions. The index is at 633 nm, from ε∞ in a finite field, with that spectrum's dispersion.", "check_against_measurements": {"summary": "Against measurements on dense films and bulk glasses of oxides and oxynitrides, this method's mean error, and its root-mean-square error in a change, were: density 1% low and 5% (45 cases); Young's modulus 18% low and 21% (29 cases); index 1% high and 3% (34 cases); dielectric constant κ 3% low and 37% (76 cases); Tauc gap 13% low and 23% (31 cases, and 1 with no value). Over amorphous materials of all sorts, they were 1% high and 2% for 50 bond lengths, and 1% high and 13% for 53 coordination numbers. No formation energy or thermal conductivity was compared.", "properties": {"density": {"bar": "met", "least_change_taken_as_resolved": "12%"}, "Young's modulus": {"bar": "missed, with an error in a change of 21% (23% among films), against a bar of 11% and 64% for predicting no change", "least_change_taken_as_resolved": "26%"}, "refractive index": {"bar": "missed, with an error in a change of 4.1% among films, against a bar of 3.5% and 19% for predicting no change", "least_change_taken_as_resolved": "7%"}, "dielectric constant κ": {"bar": "missed, with an error in a change of 37% (45% among films), against a bar of 15% and 90% for predicting no change", "least_change_taken_as_resolved": "45%"}, "Tauc gap": {"bar": "missed, with an error in a change of 23%, against a bar of 9% and 39% for predicting no change", "least_change_taken_as_resolved": "26%"}, "mean bond length": {"bar": "missed, with an error in a change of 2.7% among films, against a bar of 2% and 22% for predicting no change", "least_change_taken_as_resolved": "4%"}, "mean coordination number": {"bar": "missed, with an error in a change of 13% (15% among films), against a bar of 10% and 69% for predicting no change", "least_change_taken_as_resolved": "17%"}}}, "atoms_in_the_cell": {"Ca": 4, "N": 38, "O": 21, "Si": 37}, "density_g_per_cm3": 2.864, "youngs_modulus_gpa": 161.063, "mean_coordination": 4.195, "mean_bond_length_angstrom": 1.802, "formation_energy_ev_per_atom": -1.694, "static_dielectric_constant": 7.711, "refractive_index": 1.87, "tauc_gap_ev": 4.494, "bulk_modulus_gpa": 111.295, "shear_modulus_gpa": 63.974, "electronic_dielectric_constant": 3.407, "hse06_gap_between_levels_at_gamma_ev": 4.031, "failures": [], "structure_from_the_learned_potential": {"cubic_cell_side_angstrom": 10.624, "positions_angstrom": {"Ca": [[7.634, 5.278, 6.39], [8.455, 1.246, 0.292], [6.245, 0.958, 3.208], [1.04, 2.852, 10.498]], "N": [[2.068, 7.792, 9.26], [6.132, 4.601, 4.788], [2.696, 8.652, 6.438], [10.592, 7.846, 5.604], [9.455, 10.194, 1.685], [2.357, 1.323, 5.906], [7.18, 1.907, 5.184], [7.673, 3.225, 7.527], [2.354, 8.236, 4.047], [3.661, 5.27, 3.077], [7.549, 7.634, 8.743], [9.815, 9.314, 8.626], [3.783, 6.123, 0.2], [3.383, 10.436, 8.402], [0.446, 10.313, 4.573], [9.962, 6.73, 8.031], [3.65, 9.264, 0.659], [6.158, 5.148, 8.759], [3.626, 3.744, 6.404], [0.877, 5.879, 3.374], [4.553, 2.258, 4.295], [10.55, 8.338, 2.856], [1.733, 3.459, 4.42], [4.642, 7.78, 8.681], [1.767, 6.024, 7.026], [4.159, 6.41, 5.471], [8.678, 6.549, 4.036], [9.716, 3.889, 3.685], [3.527, 5.183, 8.406], [7.062, 3.099, 10.358], [5.286, 1.052, 0.906], [4.963, 2.496, 8.786], [0.755, 0.244, 7.323], [10.071, 2.156, 5.83], [10.206, 7.645, 0.055], [6.074, 6.83, 3.245], [10.216, 5.053, 5.745], [7.972, 4.912, 1.862]], "O": [[3.824, 3.514, 0.135], [8.094, 7.627, 1.666], [1.944, 7.416, 1.44], [5.429, 4.389, 1.674], [8.601, 0.592, 7.287], [6.246, 9.569, 10.285], [7.698, 8.965, 4.109], [0.853, 5.327, 9.656], [9.897, 2.882, 1.165], [1.601, 10.604, 2.142], [1.144, 9.955, 10.363], [5.018, 8.84, 4.696], [6.163, 6.881, 10.503], [2.123, 4.169, 1.635], [5.87, 9.478, 2.311], [8.717, 5.429, 9.972], [2.337, 2.41, 8.381], [7.553, 2.561, 2.235], [10.08, 1.409, 9.403], [2.821, 1.277, 0.148], [8.234, 8.06, 6.351]], "Si": [[7.64, 6.367, 2.636], [3.274, 8.832, 8.092], [0.198, 6.398, 6.565], [6.179, 8.486, 3.595], [1.362, 7.435, 2.936], [5.207, 10.022, 0.872], [6.122, 8.237, 9.43], [3.044, 7.663, 0.317], [9.475, 8.477, 1.488], [9.995, 5.513, 4.078], [3.8, 4.693, 1.353], [7.323, 6.115, 9.554], [9.947, 0.37, 8.213], [2.354, 10.451, 0.7], [3.14, 2.608, 5.125], [1.31, 8.899, 5.294], [3.676, 3.322, 8.064], [3.318, 5.408, 6.558], [5.916, 2.975, 4.968], [2.352, 0.849, 7.607], [6.56, 3.348, 8.794], [6.816, 3.75, 1.212], [0.064, 3.483, 5.036], [4.376, 2.0, 10.476], [8.267, 2.013, 6.474], [8.905, 8.103, 7.85], [2.015, 6.058, 8.717], [3.653, 8.03, 5.147], [8.966, 3.525, 2.266], [2.066, 4.647, 3.205], [4.751, 6.045, 9.359], [5.027, 5.65, 4.07], [0.162, 10.086, 2.808], [0.451, 8.714, 9.648], [0.658, 0.923, 5.758], [8.935, 8.064, 4.836], [10.078, 6.247, 9.698]]}}, "structure_relaxed_by_dft": {"cubic_cell_side_angstrom": 10.624, "positions_angstrom": {"Ca": [[7.643, 5.262, 6.38], [8.471, 1.27, 0.298], [6.275, 0.936, 3.213], [1.038, 2.853, 10.486]], "N": [[2.07, 7.794, 9.27], [6.124, 4.599, 4.801], [2.694, 8.655, 6.436], [10.593, 7.836, 5.602], [9.444, 10.202, 1.693], [2.366, 1.329, 5.905], [7.197, 1.906, 5.171], [7.67, 3.217, 7.51], [2.344, 8.241, 4.041], [3.657, 5.269, 3.066], [7.551, 7.634, 8.752], [9.824, 9.316, 8.635], [3.775, 6.125, 0.194], [3.386, 10.433, 8.412], [0.433, 10.317, 4.579], [9.957, 6.732, 8.039], [3.646, 9.271, 0.662], [6.163, 5.14, 8.744], [3.615, 3.741, 6.401], [0.872, 5.878, 3.358], [4.57, 2.247, 4.295], [10.542, 8.345, 2.861], [1.738, 3.455, 4.411], [4.637, 7.774, 8.677], [1.772, 6.037, 7.041], [4.144, 6.408, 5.463], [8.671, 6.541, 4.05], [9.702, 3.889, 3.705], [3.521, 5.168, 8.414], [7.07, 3.108, 10.352], [5.286, 1.057, 0.909], [4.966, 2.499, 8.773], [0.76, 0.253, 7.325], [10.08, 2.16, 5.836], [10.204, 7.653, 0.063], [6.068, 6.822, 3.238], [10.229, 5.052, 5.753], [7.969, 4.907, 1.869]], "O": [[3.832, 3.521, 0.12], [8.091, 7.624, 1.667], [1.936, 7.42, 1.432], [5.427, 4.374, 1.683], [8.613, 0.589, 7.278], [6.241, 9.562, 10.282], [7.692, 8.959, 4.107], [0.847, 5.327, 9.658], [9.91, 2.881, 1.179], [1.59, 0.002, 2.15], [1.151, 9.963, 10.366], [5.015, 8.835, 4.689], [6.154, 6.864, 10.491], [2.118, 4.165, 1.618], [5.873, 9.471, 2.3], [8.717, 5.429, 9.982], [2.332, 2.403, 8.386], [7.56, 2.556, 2.231], [10.08, 1.413, 9.405], [2.823, 1.284, 0.154], [8.24, 8.093, 6.361]], "Si": [[7.638, 6.364, 2.642], [3.273, 8.829, 8.091], [0.201, 6.401, 6.577], [6.174, 8.48, 3.586], [1.356, 7.437, 2.929], [5.205, 10.028, 0.869], [6.117, 8.232, 9.424], [3.044, 7.666, 0.319], [9.466, 8.486, 1.49], [9.999, 5.517, 4.084], [3.798, 4.697, 1.34], [7.325, 6.106, 9.542], [9.952, 0.368, 8.215], [2.353, 10.46, 0.713], [3.149, 2.608, 5.116], [1.305, 8.9, 5.297], [3.668, 3.322, 8.063], [3.31, 5.404, 6.556], [5.93, 2.968, 4.959], [2.361, 0.847, 7.603], [6.561, 3.346, 8.786], [6.816, 3.747, 1.211], [0.074, 3.485, 5.042], [4.378, 1.999, 10.462], [8.28, 2.008, 6.462], [8.903, 8.111, 7.863], [2.019, 6.057, 8.731], [3.643, 8.033, 5.14], [8.97, 3.531, 2.276], [2.06, 4.641, 3.191], [4.756, 6.034, 9.358], [5.02, 5.646, 4.07], [0.153, 10.094, 2.815], [0.457, 8.719, 9.661], [0.668, 0.927, 5.758], [8.934, 8.061, 4.842], [10.074, 6.253, 9.707]]}}, "run_times": ["melt and quench on the learned potential PET-MAD-S 1.6 (with VASP's single points, to correct its pressure), 6 runs (98 to 101 atoms): 5,534 to 6,002 s each on 4 vCPUs (AMD EPYC).", "r²SCAN+rVV10 relaxation in VASP, 6 runs (98 to 101 atoms): 183 to 609 s each on 16 vCPUs (AMD EPYC, Intel Xeon).", "r²SCAN response to a field in VASP, 4 runs (98 to 101 atoms): 555 to 1,166 s each on 16 vCPUs (AMD EPYC, Intel Xeon).", "r²SCAN+rVV10 force constants in VASP, 4 runs (98 to 101 atoms): 248 to 590 s each on 16 vCPUs (AMD EPYC, Intel Xeon).", "r²SCAN+rVV10 elastic constants in VASP, 6 runs (98 to 101 atoms): 522 to 1,004 s each on 16 vCPUs (AMD EPYC, Intel Xeon).", "HSE06 levels in VASP, 4 runs (98 to 101 atoms): 78 to 124 s each on 16 vCPUs (AMD EPYC, Intel Xeon).", "r²SCAN optical spectrum in VASP, 4 runs (98 to 101 atoms): 450 to 611 s each on 16 vCPUs (AMD EPYC, Intel Xeon)."]}